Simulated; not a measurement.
{"material": "amorphous SiO₂/largely crystalline HfO₂ with an oxide layer of 50% Ga and 50% Sr", "family": "dipole layers between amorphous silica and largely crystalline hafnia", "design": {"dopant": "Sr", "codopant": "Ga", "share": 50}, "added_cations_1e14_per_cm2": {"Ga": 3.63, "Sr": 3.63}, "method": "Learned potentials made this structure. NEP89 quenched the two films, and PET-MAD relaxed them, and then, with every mass set to 25 u, melted the middle of the stack at 5000 K, held it at 3200 K for 4.5 ps, cooled it to 1400 K in 9 ps and then to 100 K, and relaxed it. r²SCAN at 500 eV (PAW, Γ point, dipole correction) then relaxed it for up to 12 steps, towards 0.12 eV/Å. Atoms tagged 0 stayed where the potentials put them, and those tagged 2 moved as one body. The undoped stacks' and crystalline oxides' values were calculated beforehand in the DFT code, with the same PAW files. A threshold shift is the vacuum step of a blank, which is the same stack with a layer of HfO₂, less this stack's.", "check_against_measurements": "This method missed its check: for six elements, differences between mean shifts were 0.32 V off, where 0.25 was allowed and predicting no change gives 0.44. That supports a large change's direction, and not its size. The other quantities are unchecked. No measured shift was compared for Ga. Measured with Sr alone, in other stacks: the most negative of five caps of unknown dose (Kirsch et al., Applied Physics Letters, 2008), whose shifts were 0.25 to 0.6 V in size (Sivasubramani et al., VLSI Symposium 2007).", "limits": "There is no silicon channel, gate metal or fixed charge, and the layer was put at the interface by hand. The potentials have no explicit long-range electrostatics. PET-MAD's energies favour large dipoles more than r²SCAN's do, so it probably exaggerates differences between layers. The slab's free faces can set its gap. The melt's height is fixed by an assumed volume for each oxide, which the added thickness mostly repeats.", "note": "This is one small glass. Its step scatters from glass to glass by 0.6 to 1.2 V, depending on the layer, so only the mean of many is a prediction. A state's shares are as the DFT code divides it among the atoms, and another division would give other shares.", "zero_of_the_shifts": "The blank only adds HfO₂ to HfO₂, which should shift nothing, yet its vacuum step lies 0.26 ± 0.05 V from that of the stack with no layer, for an unknown cause. So the zero of these shifts is unsure by about that much, and those from the blank were mostly more negative than the measured ones.", "threshold_shift_of_all_cells_V": {"mean": -0.615, "standard_error": 0.08, "cells": 128, "mean_from_the_stack_with_no_layer": -0.35}, "r2SCAN": {"vacuum_step_hafnia_less_silica_eV": 0.134, "slab_gap_eV": 3.863, "highest_filled_state_shares": {"Si": 0.0, "O": 0.95, "Hf": 0.05, "Ga": 0.0, "Sr": 0.0}, "lowest_empty_state_shares": {"Si": 0.01, "O": 0.5, "Hf": 0.41, "Ga": 0.06, "Sr": 0.02}, "threshold_shift_V": -0.531, "largest_force_left_eV_per_angstrom": 0.071, "dopants": {"Ga": {"effective_coordination_number": 4.27, "oxygen_bond_angstrom": 1.876, "share_of_its_oxygens_on_Si": 0.21, "share_of_its_oxygens_on_Hf": 0.71}, "Sr": {"effective_coordination_number": 5.84, "oxygen_bond_angstrom": 2.559, "share_of_its_oxygens_on_Si": 0.32, "share_of_its_oxygens_on_Hf": 0.68}}, "Si_O_Si_bridges": 45, "oxygens_on_one_Si": 7, "O_O_bonds": 0}, "structure_from_the_learned_potentials": {"cell_angstrom": [10.5, 10.5, 30.0], "elements": "Si O O Si Si Si Si O O Si Si O Si O O O O O O Si O O Si O O O O Si O Si O Si O O O O O O Si O O O Si O Si O Si Si O Si O Si Si O O Si O O O O O O O Si O Si O O O O O O O O O O Hf O O O O O O Hf Hf O Hf Hf Hf Hf O Hf O O Hf Hf Hf O O O O O O Hf Hf O O O O O O O Hf O O Hf O O O O O Hf O Hf O O O O O O O Hf O Hf O Hf Hf O O O Hf O Hf Hf Ga Sr O O O O Sr O O Sr Sr Ga O O Ga Ga O O", "tags": "111001111100101010001101100110101000101010111000011100101001101101110101111211211211111112111211211121221121112122111221211122121221121121112211111111111111111111", "positions_angstrom": [[0.357, 0.53, 12.773], [4.317, 4.784, 10.671], [4.758, 9.055, 12.89], [3.596, 3.694, 6.706], [5.059, 10.08, 8.526], [7.735, 4.552, 12.222], [1.216, 8.368, 14.277], [9.436, 0.006, 12.175], [2.531, 2.842, 12.656], [1.369, 7.556, 11.525], [6.963, 6.134, 8.294], [6.933, 4.547, 8.584], [9.377, 9.401, 10.95], [4.485, 0.013, 5.316], [6.125, 4.504, 12.511], [4.47, 0.942, 7.83], [3.706, 0.532, 11.967], [0.477, 1.61, 7.973], [4.698, 9.013, 7.379], [1.615, 8.083, 7.165], [1.153, 4.462, 14.246], [10.126, 5.688, 9.456], [4.222, 6.594, 6.659], [0.4, 4.088, 11.634], [8.024, 3.622, 10.89], [10.227, 4.294, 7.316], [6.672, 10.283, 8.693], [3.974, 9.484, 11.543], [3.815, 5.738, 13.133], [5.058, 1.201, 6.313], [8.491, 4.022, 13.515], [3.952, 9.093, 5.915], [9.7, 10.33, 9.685], [4.401, 7.62, 5.379], [2.312, 8.982, 5.956], [0.42, 6.954, 7.093], [0.917, 7.262, 13.094], [8.428, 6.353, 7.591], [4.342, 3.422, 9.776], [5.656, 6.439, 7.402], [0.037, 8.278, 10.947], [4.059, 3.789, 8.254], [2.687, 1.665, 11.534], [3.238, 2.329, 10.199], [7.227, 3.253, 9.51], [4.502, 2.638, 5.862], [7.608, 0.792, 7.794], [0.862, 3.185, 7.79], [8.03, 2.126, 8.665], [7.195, 7.238, 11.139], [1.121, 9.833, 13.56], [0.797, 4.897, 10.27], [9.959, 5.845, 7.832], [2.048, 3.235, 6.69], [7.937, 8.686, 11.265], [10.395, 0.1, 8.227], [7.016, 7.077, 9.563], [1.39, 3.783, 9.217], [3.802, 5.15, 6.058], [1.243, 0.918, 11.442], [4.564, 9.591, 10.007], [8.996, 0.065, 7.365], [0.2, 2.051, 13.453], [4.923, 5.504, 12.013], [0.916, 9.347, 7.966], [1.053, 3.473, 13.004], [5.78, 2.682, 9.961], [5.692, 6.922, 11.675], [6.688, 1.162, 6.478], [1.709, 6.155, 10.785], [2.917, 7.122, 7.574], [8.143, 6.122, 11.891], [7.922, 3.001, 17.634], [6.755, 6.124, 18.341], [1.255, 8.688, 20.313], [6.789, 0.348, 24.684], [1.955, 4.575, 18.312], [7.696, 7.837, 15.822], [8.719, 6.125, 23.044], [9.434, 6.009, 17.397], [3.638, 5.53, 19.733], [9.983, 4.084, 22.303], [1.987, 0.813, 17.833], [8.336, 1.132, 18.651], [9.245, 4.2, 18.433], [3.875, 2.364, 20.663], [0.763, 10.044, 18.823], [5.637, 5.843, 20.073], [0.212, 2.412, 21.251], [5.316, 5.925, 23.553], [9.258, 7.734, 20.866], [5.656, 2.423, 21.64], [3.795, 7.704, 21.289], [3.629, 9.516, 23.512], [5.798, 9.503, 19.748], [10.333, 6.007, 21.673], [7.655, 7.703, 22.338], [1.331, 3.831, 20.13], [5.808, 1.485, 14.739], [4.697, 1.402, 17.161], [6.701, 4.926, 24.528], [9.457, 0.095, 14.804], [0.421, 7.626, 22.808], [5.549, 9.967, 23.493], [2.805, 7.631, 19.505], [6.767, 7.936, 20.53], [7.463, 2.791, 22.594], [3.025, 0.561, 14.868], [6.006, 3.924, 20.068], [6.395, 6.002, 21.899], [2.041, 2.588, 22.428], [9.447, 10.325, 19.938], [2.793, 0.66, 22.256], [6.114, 7.995, 23.664], [3.755, 3.693, 15.403], [5.974, 7.609, 16.892], [9.917, 0.431, 17.488], [6.434, 0.38, 21.876], [4.675, 4.212, 22.53], [7.182, 8.827, 18.224], [3.562, 6.656, 24.056], [2.911, 4.142, 21.49], [1.895, 5.867, 16.58], [8.941, 9.437, 16.261], [8.597, 9.382, 22.955], [9.941, 0.916, 22.399], [1.225, 6.351, 19.068], [8.953, 2.512, 24.633], [1.976, 8.592, 17.845], [1.889, 5.751, 22.021], [4.509, 1.402, 23.08], [3.219, 5.545, 15.032], [4.737, 7.996, 18.653], [8.231, 1.04, 23.514], [0.407, 3.609, 17.503], [10.252, 9.425, 21.715], [8.355, 4.167, 23.729], [1.489, 0.936, 20.424], [3.962, 10.273, 20.128], [6.463, 0.85, 19.306], [2.512, 7.784, 22.811], [1.507, 9.715, 22.56], [3.5, 1.416, 18.858], [8.497, 7.291, 18.967], [4.093, 1.956, 15.192], [5.646, 3.852, 17.333], [2.726, 8.059, 14.764], [4.839, 6.153, 16.078], [3.428, 3.326, 18.181], [7.596, 0.417, 16.742], [0.8, 1.667, 15.951], [9.885, 8.437, 17.981], [2.633, 8.546, 11.401], [9.525, 5.842, 14.834], [7.944, 1.59, 13.688], [3.933, 9.47, 14.488], [5.167, 9.232, 15.881], [9.019, 5.489, 19.986], [0.738, 7.216, 17.334], [5.904, 0.382, 16.251], [9.345, 2.561, 19.757], [0.154, 8.07, 15.477]]}, "structure_after_r2SCAN": {"cell_angstrom": [10.5, 10.5, 30.0], "elements": "Si O O Si Si Si Si O O Si Si O Si O O O O O O Si O O Si O O O O Si O Si O Si O O O O O O Si O O O Si O Si O Si Si O Si O Si Si O O Si O O O O O O O Si O Si O O O O O O O O O O Hf O O O O O O Hf Hf O Hf Hf Hf Hf O Hf O O Hf Hf Hf O O O O O O Hf Hf O O O O O O O Hf O O Hf O O O O O Hf O Hf O O O O O O O Hf O Hf O Hf Hf O O O Hf O Hf Hf Ga Sr O O O O Sr O O Sr Sr Ga O O Ga Ga O O", "tags": "111001111100101010001101100110101000101010111000011100101001101101110101111211211211111112111211211121221121112122111221211122121221121121112211111111111111111111", "positions_angstrom": [[0.414, 0.494, 13.059], [4.395, 4.81, 10.624], [4.945, 9.144, 12.843], [3.596, 3.694, 6.706], [5.059, 10.08, 8.526], [7.8, 4.616, 12.189], [1.579, 8.383, 14.208], [9.548, -0.03, 12.258], [2.636, 2.898, 12.679], [1.516, 7.565, 11.495], [6.963, 6.134, 8.294], [6.933, 4.547, 8.584], [9.506, 9.438, 10.999], [4.485, 0.013, 5.316], [6.196, 4.575, 12.491], [4.47, 0.942, 7.83], [3.768, 0.565, 11.945], [0.477, 1.61, 7.973], [4.698, 9.013, 7.379], [1.615, 8.083, 7.165], [1.271, 4.509, 14.284], [10.143, 5.698, 9.454], [4.222, 6.594, 6.659], [0.491, 4.184, 11.662], [8.049, 3.634, 10.883], [10.227, 4.294, 7.316], [6.672, 10.283, 8.693], [4.072, 9.525, 11.54], [3.887, 5.823, 13.034], [5.058, 1.201, 6.313], [8.577, 4.159, 13.498], [3.952, 9.093, 5.915], [9.766, 10.359, 9.709], [4.401, 7.62, 5.379], [2.312, 8.982, 5.956], [0.42, 6.954, 7.093], [1.171, 7.243, 13.089], [8.428, 6.353, 7.591], [4.346, 3.415, 9.779], [5.656, 6.439, 7.402], [0.167, 8.31, 10.992], [4.059, 3.789, 8.254], [2.688, 1.675, 11.585], [3.224, 2.356, 10.233], [7.232, 3.254, 9.515], [4.502, 2.638, 5.862], [7.608, 0.792, 7.794], [0.862, 3.185, 7.79], [8.03, 2.126, 8.665], [7.275, 7.294, 11.088], [1.504, 9.798, 13.452], [0.84, 4.93, 10.255], [9.959, 5.845, 7.832], [2.048, 3.235, 6.69], [8.053, 8.71, 11.219], [10.395, 0.1, 8.227], [7.031, 7.127, 9.52], [1.39, 3.783, 9.217], [3.802, 5.15, 6.058], [1.25, 0.955, 11.614], [4.605, 9.611, 9.995], [8.996, 0.065, 7.365], [0.302, 2.18, 13.497], [5.009, 5.558, 11.939], [0.916, 9.347, 7.966], [1.164, 3.546, 13.019], [5.784, 2.668, 9.945], [5.775, 6.978, 11.634], [6.688, 1.162, 6.478], [1.787, 6.189, 10.686], [2.917, 7.122, 7.574], [8.223, 6.161, 11.802], [8.373, 3.23, 17.436], [7.222, 6.338, 18.197], [1.707, 8.973, 20.191], [7.209, 0.634, 24.562], [2.383, 4.826, 18.255], [8.124, 8.029, 15.626], [9.139, 6.41, 22.922], [9.87, 6.258, 17.288], [4.033, 5.781, 19.619], [10.403, 4.37, 22.181], [2.383, 1.097, 17.73], [8.818, 1.396, 18.452], [9.626, 4.468, 18.318], [4.299, 2.542, 20.569], [1.195, 10.289, 18.684], [6.034, 6.144, 19.923], [0.62, 2.692, 21.138], [5.736, 6.21, 23.432], [9.699, 8.011, 20.756], [6.064, 2.737, 21.558], [4.22, 7.962, 21.159], [4.049, 9.802, 23.39], [6.259, 9.731, 19.515], [10.758, 6.292, 21.562], [8.075, 7.988, 22.216], [1.758, 4.088, 20.046], [6.069, 1.553, 14.551], [5.127, 1.607, 17.036], [7.121, 5.212, 24.406], [10.072, 0.202, 14.603], [0.841, 7.911, 22.686], [5.969, 10.253, 23.372], [3.232, 7.9, 19.368], [7.252, 8.203, 20.341], [7.883, 3.077, 22.473], [3.317, 0.697, 14.863], [6.388, 4.21, 19.936], [6.78, 6.32, 21.751], [2.461, 2.873, 22.307], [9.89, 10.601, 19.786], [3.213, 0.945, 22.135], [6.534, 8.281, 23.542], [4.072, 3.832, 15.306], [6.418, 7.764, 16.723], [10.337, 0.64, 17.292], [6.854, 0.666, 21.755], [5.095, 4.497, 22.409], [7.631, 9.063, 17.977], [3.982, 6.942, 23.934], [3.325, 4.427, 21.385], [2.341, 6.072, 16.534], [9.379, 9.582, 16.132], [9.017, 9.668, 22.834], [10.361, 1.202, 22.277], [1.628, 6.618, 18.991], [9.374, 2.797, 24.512], [2.385, 8.826, 17.698], [2.31, 6.036, 21.9], [4.929, 1.688, 22.959], [3.616, 5.72, 14.991], [5.216, 8.099, 18.519], [8.651, 1.326, 23.393], [0.814, 3.868, 17.482], [10.682, 9.716, 21.597], [8.775, 4.453, 23.607], [1.912, 1.195, 20.318], [4.403, 10.431, 19.793], [6.96, 1.034, 19.054], [2.932, 8.069, 22.69], [1.928, 10.0, 22.438], [3.922, 1.663, 18.724], [8.925, 7.544, 18.883], [4.418, 2.099, 15.066], [6.065, 4.045, 17.219], [3.085, 8.092, 14.711], [5.311, 6.279, 15.909], [3.857, 3.581, 18.078], [8.049, 0.642, 16.355], [1.25, 2.052, 15.876], [10.291, 8.684, 17.872], [2.805, 8.506, 11.371], [9.763, 6.013, 14.684], [8.245, 1.749, 13.74], [4.202, 9.61, 14.459], [5.518, 9.379, 15.802], [9.436, 5.754, 19.88], [1.127, 7.411, 17.236], [6.288, 0.535, 16.114], [9.744, 2.816, 19.624], [0.519, 8.171, 15.429]]}, "run_times": ["melt and quench of 2 cells with the learned potential PET-MAD, 64 runs (162 atoms): 2,303 to 5,479 s each on 4 vCPUs (AMD EPYC, Intel Xeon).", "r²SCAN relaxation, 128 runs (162 atoms): 106 to 926 s each on 16 vCPUs (AMD EPYC, Intel Xeon).", "HSE06 single point, 4 runs (162 atoms): 407 to 569 s each on 16 vCPUs (AMD EPYC)."]}